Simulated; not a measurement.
{"formula": "Na3AgS2", "space_group": "Ibam", "property": "band gap under pressure", "method": {"name": "r²SCAN, from cells of slightly less and more volume with the shape and atoms relaxed, at 0 K", "program": "dft", "known_error": "In our tests of r²SCAN on nine mostly stiff crystals without moments, the gap's dE/d ln V was on average 1.0 eV from the measured one and its dE/dP 7 meV per GPa, though a soft crystal's error per GPa can be many times that."}, "notes": ["The remaining notes are on the crystal's structure and ground state.", "r²SCAN puts Cu's and Ag's filled d levels too high, so such a compound's gap is typically 0.6 to 1.1 eV too narrow, and can close."], "caution": "The crystal's structure or ground state is in some doubt; see the notes after the results.", "structure": {"cell": {"a": 6.4, "b": 12.566, "c": 6.876}, "sites": [["Na", "4a", 0, 0, 0.25], ["Na", "8g", 0, 0.2665, 0.25], ["Ag", "4d", 0.5, 0, 0], ["S", "8j", 0.2302, 0.1313, 0]], "relaxed_in": "r²SCAN", "starting_structure": "a measured one from the Crystallography Open Database"}, "values": {"gap_slope_with_pressure_meV_per_GPa": 69.7, "gap_slope_with_log_volume_eV": -2.22, "least_direct_gap_slope_with_log_volume_eV": -1.88, "hydrostatic_bulk_modulus_GPa": 31.9}, "ground_state": {"method": "r²SCAN", "program": "dft", "energy_above_hull_meV_per_atom": 0, "band_gap_eV": 2.68, "magnetic_order": "none"}, "notes_on_the_results": {"notes": ["With 2% less and more volume (steps of 0.02 in ln V), and the shape and atoms relaxed, the pressure changes by +0.67 and −0.61 GPa, which is a bulk modulus of 31.9 GPa. Each 1% of volume changes a by 0.29%, b by 0.29% and c by 0.42%.", "The r²SCAN gap changes by +45 meV when squeezed and by −44 meV when stretched, so dE/d ln V is −2.22 eV and dE/dP is 69.7 meV per GPa.", "The least direct gap changes by +38 meV when squeezed and by −38 meV when stretched, so its dE/d ln V is −1.88 eV and its dE/dP is 58.9 meV per GPa.", "The remaining notes are on the crystal's structure and ground state.", "Learned potentials relaxed some other structures of this formula and put them higher, and DFT didn't calculate them, so one may still be lower."]}, "run_times": {"this_property": ["r²SCAN relaxation in a fixed cell, 6 runs (12 atoms, 147 k-points): from 7 s (1 step) to 11 s (2 steps) on 16 vCPUs (AMD EPYC), summing to 53 s.", "r²SCAN single point with band energies, 3 runs (12 atoms, 32 k-points): from 13 s (bands at 38 k-points) to 15 s (bands at 47 k-points) on 4 vCPUs (AMD EPYC), summing to 42 s.", "Together these used 17 vCPU-minutes."]}}